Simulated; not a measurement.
{"formula": "HfTa4Fe5", "space_group": "P4/mmm", "property": "magnetic moments under pressure", "method": {"name": "r²SCAN, from cells of slightly less and more volume with the shape and atoms relaxed, at 0 K", "program": "dft", "known_error": "In our tests of r²SCAN on three strongly magnetic metals, the net moment's fall with pressure was within 12% of the measured one in two of them, but three times too small in YFe₂, and in 29 crystals whose d ln m/d ln V was 1 or more, another meta-GGA found no magnetic order in half, and typically differed by a factor of two in the rest."}, "notes": ["The values leave out spin–orbit coupling.", "The remaining notes are on the crystal's structure and ground state.", "r²SCAN puts the magnetic metals Cr, Fe and Co too low in energy beside many of their compounds, so one that has been made can seem unstable, most of all where that element is among its competing phases.", "r²SCAN can give a metal moments that are too large, or that the real one lacks, and can choose the wrong order."], "structure": {"cell": {"a": 3.075, "c": 15.426}, "sites": [["Hf", "1a", 0, 0, 0], ["Ta", "2g", 0, 0, 0.2025], ["Ta", "2g", 0, 0, 0.4011], ["Fe", "1d", 0.5, 0.5, 0.5], ["Fe", "2h", 0.5, 0.5, 0.1086], ["Fe", "2h", 0.5, 0.5, 0.3031]], "relaxed_in": "r²SCAN", "starting_structure": "a calculated one from the Alexandria database"}, "values": {"log_moment_slope_with_log_volume": 2.71, "hydrostatic_bulk_modulus_GPa": 194}, "ground_state": {"method": "r²SCAN", "program": "dft", "energy_above_hull_meV_per_atom": 71, "magnetic_order": "ferromagnetic"}, "notes_on_the_results": {"notes": ["With 2% less and more volume (steps of 0.02 in ln V), and the shape and atoms relaxed, in the same magnetic order, the pressure changes by +4.07 and −3.70 GPa, which is a bulk modulus of 194 GPa. Each 1% of volume changes a by 0.33% and c by 0.34%.", "The integral of the spin density's size, which is 1.07 μB per atom, changes by −5.24% when squeezed and by +5.60% when stretched, so d ln m/d ln V is 2.71. The net moment changes by −0.052 and +0.049 μB per formula unit."]}, "run_times": {"this_property": ["r²SCAN relaxation in a fixed cell, 5 runs (10 atoms, 576 k-points, spin-polarised): from 11 s (1 step) to 30 s (3 steps) on 16 vCPUs, summing to 96 s."]}}